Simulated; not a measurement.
{"formula": "MnIrCl6", "space_group": "C2", "property": "magnetic ground state among collinear orders", "method": {"name": "r²SCAN+U+rVV10 (U = 1.7 eV on Mn)", "program": "The DFT code, and the DFT code for spin–orbit coupling, in r²SCAN's locally collinear form", "known_error": "On oxides and halides with a U in our tests, it told rightly whether a magnet has a net moment or is an antiferromagnet in 158 of 184, missed measured ordered moments by 0.3 μB on average, and gave an order to 10 of 11 that really have none. Its competing phases and elements may have used any of our builds. Put on one zero, their energies agreed within 0.13 meV per atom in nine of ten, but about one magnetic run in fifty ended in another state."}, "notes": ["The moments are spins alone, and a site's is that within a sphere whose radius is about 0.4 of its atom's shortest bond. That holds only a third to three quarters of a 4d or 5d ion's spin.", "A label such as Cl2 counts that element's sites, in the structure's order.", "The values with spin–orbit coupling rest on a further run, with no atom moved and the spins started along c. All the others leave it out.", "The polarisation is averaged over about 0.1 eV.", "The magnetic orders were compared without spin–orbit coupling, which is strong on Ir, and can change which is lowest."], "caution": "Some of these results are doubtful; see the notes after them.", "structure": {"cell": {"a": 6.133, "b": 10.605, "c": 5.992, "beta": 110.01}, "sites": [["Mn", "2a", 0, 0, 0], ["Ir", "2a", 0, 0.668, 0], ["Cl", "4c", 0.2304, 0.8251, 0.2413], ["Cl", "4c", 0.2336, 0.6655, 0.7655], ["Cl", "4c", 0.2377, 0.5137, 0.2399]], "relaxed_in": "r²SCAN+U+rVV10 (U = 1.7 eV on Mn)", "starting_structure": "a calculated one from the Open Quantum Materials Database"}, "values": {"magnetic_order": "ferrimagnetic", "kind_of_order_is_decided_in_this_method": true, "net_moment_μB_per_formula_unit": 4.0, "magnetisation_T": 0.25, "site_moments_μB": {"Mn": 4.33, "Ir": -0.37, "Cl2": -0.04}, "spin_polarisation_at_fermi_level_percent": 100, "whole_band_gap_of_the_insulating_spin_eV": 2.6, "with_spin_orbit": {"sizes_of_spin_moments_μB": {"Mn": 4.37, "Ir": 0.23}, "net_spin_moment_μB_per_formula_unit": 4.43}, "without_it_on_the_same_k_points": {"sizes_of_spin_moments_μB": {"Mn": 4.33, "Ir": 0.37}, "net_spin_moment_μB_per_formula_unit": 4.0}, "list_of_orders": [{"order": "parallel spins on Mn with Ir opposed", "energy_meV_per_magnetic_atom": 0}, {"order": "spins opposed in half of the Mn–Mn pairs at 5.99 Å, none at 6.13 Å and half at 6.96 Å", "energy_meV_per_magnetic_atom": 16.9}, {"order": "spins opposed in all of the Mn–Mn pairs at 5.99 Å, 2/3 at 6.13 Å and none at 6.96 Å (0.2 μB on Ir)", "energy_meV_per_magnetic_atom": 25}, {"order": "spins opposed in none of the Mn–Mn pairs at 5.99 Å, 2/3 at 6.13 Å and none at 6.96 Å (0.2 μB on Ir)", "energy_meV_per_magnetic_atom": 26}]}, "ground_state": {"method": "r²SCAN+U+rVV10", "program": "The DFT code, and the DFT code for spin–orbit coupling, in r²SCAN's locally collinear form", "energy_above_hull_meV_per_atom": 0}, "notes_on_the_results": {"notes": ["By their coarse meshes of k-points, the list's energies can be several meV off.", "This is the lowest state found from 12 collinear starts. The list's distances and energies, per Mn, are from rougher runs with fewer k-points, on the structure relaxed from parallel spins. With the two compared states relaxed and with the full k-points, the best other state of short period whose large spins aren't parallel (spins opposed in none of the pairs at 5.99 Å, 2/3 at 6.13 Å and none at 6.96 Å) lies 23 meV per Mn higher. An order that turns over less often, as with two layers up and two down, or unevenly, as with one spin in four, lies closer to parallel spins, at +15.6 meV per Mn with the full k-points, but isn't counted as the best other state. The list leaves out further states, from +32 up.", "The electrons with a U may settle in several states, and this is the lowest that a search found in this cell.", "It is a half-metal, with its gap in the minority spin.", "The crystal comes out as a metal with its U, which suits insulators: a U favours moments, and an order of charges or orbitals that would open a gap can be missed.", "Spin–orbit coupling takes the ground state's density of states at the Fermi level from 0.64 to 0.19 per eV per atom. So large a change may come from a sharp peak, and is then unreliable. The states vary steeply with energy near the Fermi level, so their average can be far from the density at that level itself.", "That build's U acts on slightly different orbitals, and its runs started from the ground state's moments, but not from its filling of the orbitals. With the coupling, single spins ended up to 21° from their starting order and axis, so its changes include that. The spins' common axis was held where it started, and another may be lower in energy. Of the runs with and without the coupling, the DFT code warned, as it usually does for a metal with a U, that a state with another order of spins, orbitals or charges may be lower and have a gap.", "With spin–orbit coupling, Ir's spin density can point many ways within each atom, and r²SCAN has no unique form for that. The run with it takes the locally collinear form, which follows the spin's direction at each point. The gap and Ir's spin can depend strongly on that choice, and on the code. The projected form, which is the DFT code's default and takes only the spin along one axis, tends to give narrower gaps, and the multicollinear form wider ones. None is known to be the most accurate.", "The integral of the spin density's size, whatever its direction, is 5.56 μB per formula unit with the coupling and 5.39 without it."]}}